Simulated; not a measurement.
{"formula": "La6RuZn5", "space_group": "Immm", "property": "relaxed structure and formation energy", "method": {"name": "r²SCAN", "program": "dft", "known_error": "On alloys and other crystals with few anions or none in our tests, it missed measured formation enthalpies by 0.05 eV per atom and volumes by 1.5% on average. Its competing phases and elements may have used any of our builds. Put on one zero, their energies agreed within 0.13 meV per atom in nine of ten, but about one magnetic run in fifty ended in another state."}, "notes": ["A learned potential took the relaxation's first steps, and DFT finished it. No distortion of lower symmetry was looked for, except any that an order of spins or orbitals brings, so the crystal may be unstable against one.", "The hull is built from a list of measured and predicted phases of these elements, in the same method. Most of those were relaxed by a learned potential and then loosely by DFT, which in a few left the potential's cell as it was.", "In our tests the cohesive energies of 22 transition metals missed by 0.4 eV per atom on average, and a compound carries its elements' errors in proportion.", "The states at the Fermi level are averaged over about 0.1 eV.", "A label such as La1 counts that element's sites, in the structure's order.", "The formation energy is relative to double hcp La, hcp Ru and hcp Zn.", "Our list of phases has no other structure of this formula, so none was compared."], "values": {"formation_energy_eV_per_atom": -0.317, "energy_above_hull_meV_per_atom": 30, "cohesive_energy_eV_per_atom": 3.42, "band_gap_eV": 0.0, "states_at_fermi_level_per_eV_per_atom": 0.75, "unenhanced_sommerfeld_coefficient_mJ_per_K2_per_mol_of_atoms": 1.76, "density_g_per_cm3": 6.8, "volume_Å3_per_atom": 25.69, "magnetic_order": "none", "dimensions_of_bonding": 3, "is_polar": false, "nearest_neighbours_Å": {"La–Ru": 3.04, "La–Zn": 3.14}, "neighbours": {"La1": "2 Ru at 3.17 Å, 6 Zn (2 at 3.28, 2 at 3.33 and 2 at 3.36 Å) and 6 La (1 at 3.53, 4 at 3.61 and 1 at 3.93 Å)", "La2": "1 Ru at 3.04 Å, 7 Zn at 3.14 to 3.28 Å and 6 La at 3.56 to 3.94 Å", "Ru": "8 La (4 at 3.04 and 4 at 3.17 Å) [cube]", "Zn1": "8 La (4 at 3.14 and 4 at 3.28 Å)", "Zn2": "8 La (2 at 3.19, 4 at 3.20 and 2 at 3.36 Å)", "Zn3": "8 La (2 at 3.23, 4 at 3.28 and 2 at 3.33 Å)"}, "shortest_distances_of_other_pairs_Å": {"Zn–Zn": 3.5, "Ru–Zn": 3.73}, "lowest_mixture_of_other_formulas": [{"formula": "LaZn2", "space_group": "Imma", "share_of_atoms": 0.609, "formation_energy_eV_per_atom": -0.4, "structure_is_from": "the Materials Project"}, {"formula": "La4Ru", "space_group": "I4_1/amd", "share_of_atoms": 0.339, "formation_energy_eV_per_atom": -0.244, "structure_is_from": "Alexandria"}, {"formula": "La5Ru3Zn2", "space_group": "I2_13", "share_of_atoms": 0.052, "formation_energy_eV_per_atom": -0.392, "structure_is_by_analogy": true}], "energy_above_that_mixture_meV_per_atom": 30}, "structure": {"cell": {"a": 5.265, "b": 7.452, "c": 15.712}, "sites": [["La", "4g", 0, 0.2366, 0], ["La", "8l", 0, 0.2614, 0.3431], ["Ru", "2b", 0, 0.5, 0.5], ["Zn", "2c", 0.5, 0.5, 0], ["Zn", "4i", 0, 0, 0.1823], ["Zn", "4j", 0.5, 0, 0.3288]], "relaxed_in": "r²SCAN", "before_relaxation": {"source": "a calculated one from the Alexandria database", "space_group": "Immm", "cell": {"a": 5.277, "b": 7.467, "c": 15.769}, "sites": [["La", "4g", 0, 0.2357, 0], ["La", "8l", 0, 0.2611, 0.3427], ["Ru", "2b", 0, 0.5, 0.5], ["Zn", "2c", 0.5, 0.5, 0], ["Zn", "4i", 0, 0, 0.1819], ["Zn", "4j", 0.5, 0, 0.3299]]}}, "notes_on_the_results": {"notes": ["No lower state came from starting with parallel or opposed spins."]}, "run_times": {"relaxation_and_ground_state": ["The learned potential PET-MAD, first guess at the structure, which DFT may not use (12 atoms): 8 s on 4 vCPUs (AMD EPYC).", "r²SCAN single point, 8 runs (12 atoms): from 17 s (120 k-points, light settings) to 47 s (120 k-points, spin-polarised, light settings) on 4 vCPUs (AMD EPYC), summing to 4.1 min.", "r²SCAN single point, 3 runs: from 12 s (12 atoms, 320 k-points) to 23 s (24 atoms, 60 k-points, spin-polarised, light settings) on 16 vCPUs (AMD EPYC), summing to 56 s.", "r²SCAN relaxation (12 atoms, 135 k-points, 5 steps): 14 s on 16 vCPUs (AMD EPYC).", "r²SCAN single point with band energies (12 atoms, 144 k-points, bands at 136 k-points): 21 s on 16 vCPUs (AMD EPYC).", "Together these used 41 vCPU-minutes."]}}